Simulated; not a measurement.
{"formula": "PdV2O6", "space_group": "C2/c", "property": "infrared spectrum", "method": {"name": "r²SCAN, from the harmonic vibrations at Γ and the Born charges", "program": "dft", "known_error": "In our tests of r²SCAN on 200 measured infrared and Raman lines of 41 crystals, half of the frequencies were within 1.6% and nine in ten within 7%, soft ones worst, but no intensity was compared with a measurement."}, "notes": ["By symmetry, the optical modes are 13Ag + 14Bg, seen in Raman spectra alone; and 12Au + 12Bu, seen in infrared spectra alone.", "Only a few kinds of bond are examined in naming a mode's motion, so it may also stretch others.", "The lines are at their harmonic, transverse frequencies. Stability away from Γ wasn't calculated. Intensities are areas, averaged over directions and for a mole of the formula as it's written. A relative one has the largest as 100, and is null where symmetry forbids the line. Brackets give the direction of the field that is absorbed. Only the main shares of the kinetic energy are given."], "caution": "The crystal's structure or ground state is in some doubt; see the notes after the results.", "structure": {"cell": {"a": 10.116, "b": 8.434, "c": 5.916, "beta": 96.75}, "sites": [["Pd", "4e", 0, 0.0607, 0.25], ["V", "8f", 0.1991, 0.4038, 0.2287], ["O", "8f", 0.1351, 0.1081, 0.7385], ["O", "8f", 0.1426, 0.2191, 0.2374], ["O", "8f", 0.1453, 0.4905, 0.9598]], "relaxed_in": "r²SCAN", "starting_structure": "a calculated one from the Alexandria database"}, "values": {"infrared_active_lines": 24, "strongest_line_cm-1": 637, "its_intensity_km_per_mol": 4843, "total_intensity_km_per_mol": 11600, "highest_polar_longitudinal_frequency_cm-1": 986, "lines": [{"frequency_cm-1": 44, "symmetry": "Bg", "relative_intensity": null, "raman_active": true, "kinetic_energy": "O 46%, Pd 39%, V 16%"}, {"frequency_cm-1": 78, "symmetry": "Ag", "relative_intensity": null, "raman_active": true, "kinetic_energy": "O 56%, V 35%"}, {"frequency_cm-1": 104, "symmetry": "Bu (⊥ b)", "relative_intensity": 0, "raman_active": false, "kinetic_energy": "O 51%, Pd 29%, V 19%"}, {"frequency_cm-1": 104, "symmetry": "Ag", "relative_intensity": null, "raman_active": true, "kinetic_energy": "Pd 47%, O 28%, V 25%"}, {"frequency_cm-1": 115, "symmetry": "Bg", "relative_intensity": null, "raman_active": true, "kinetic_energy": "Pd 64%, O 27%"}, {"frequency_cm-1": 123, "symmetry": "Bu (⊥ b)", "relative_intensity": 0, "raman_active": false, "kinetic_energy": "O 67%, Pd 19%"}, {"frequency_cm-1": 125, "symmetry": "Bg", "relative_intensity": null, "raman_active": true, "kinetic_energy": "V 38%, O 36%, Pd 25%"}, {"frequency_cm-1": 129, "symmetry": "Ag", "relative_intensity": null, "raman_active": true, "kinetic_energy": "O 81%, V 15%"}, {"frequency_cm-1": 144, "symmetry": "Ag", "relative_intensity": null, "raman_active": true, "kinetic_energy": "V 51%, O 47%"}, {"frequency_cm-1": 144, "symmetry": "Au (∥ b)", "relative_intensity": 0, "raman_active": false, "kinetic_energy": "O 86%"}, {"frequency_cm-1": 153, "symmetry": "Bg", "relative_intensity": null, "raman_active": true, "kinetic_energy": "O 77%, Pd 18%"}, {"frequency_cm-1": 160, "symmetry": "Au (∥ b)", "relative_intensity": 0, "raman_active": false, "kinetic_energy": "O 51%, V 25%, Pd 24%"}, {"frequency_cm-1": 174, "symmetry": "Bu (⊥ b)", "relative_intensity": 1, "raman_active": false, "kinetic_energy": "O 62%, Pd 31%"}, {"frequency_cm-1": 197, "symmetry": "Bg", "relative_intensity": null, "raman_active": true, "kinetic_energy": "O 55%, V 43%"}, {"frequency_cm-1": 208, "symmetry": "Bu (⊥ b)", "relative_intensity": 0, "raman_active": false, "kinetic_energy": "O 54%, V 38%"}, {"frequency_cm-1": 221, "symmetry": "Au (∥ b)", "relative_intensity": 0, "raman_active": false, "kinetic_energy": "O 98%"}, {"frequency_cm-1": 223, "symmetry": "Ag", "relative_intensity": null, "raman_active": true, "kinetic_energy": "O 98%"}, {"frequency_cm-1": 238, "symmetry": "Bg", "relative_intensity": null, "raman_active": true, "kinetic_energy": "O 81%"}, {"frequency_cm-1": 242, "symmetry": "Au (∥ b)", "relative_intensity": 0, "raman_active": false, "kinetic_energy": "O 57%, V 41%"}, {"frequency_cm-1": 247, "symmetry": "Bu (⊥ b)", "relative_intensity": 0, "raman_active": false, "kinetic_energy": "O 96%"}, {"frequency_cm-1": 278, "symmetry": "Ag", "relative_intensity": null, "raman_active": true, "kinetic_energy": "O 82%, V 18%"}, {"frequency_cm-1": 287, "symmetry": "Bu (⊥ b)", "relative_intensity": 10, "raman_active": false, "kinetic_energy": "O 77%, V 22%"}, {"frequency_cm-1": 290, "symmetry": "Bg", "relative_intensity": null, "raman_active": true, "kinetic_energy": "O 92%"}, {"frequency_cm-1": 325, "symmetry": "Au (∥ b)", "relative_intensity": 0, "raman_active": false, "kinetic_energy": "O 88%"}, {"frequency_cm-1": 325, "symmetry": "Ag", "relative_intensity": null, "raman_active": true, "kinetic_energy": "O 79%, V 20%"}, {"frequency_cm-1": 336, "symmetry": "Au (∥ b)", "relative_intensity": 0, "raman_active": false, "kinetic_energy": "O 86%"}, {"frequency_cm-1": 345, "symmetry": "Bg", "relative_intensity": null, "raman_active": true, "kinetic_energy": "O 89%"}, {"frequency_cm-1": 365, "symmetry": "Au (∥ b)", "relative_intensity": 0, "raman_active": false, "kinetic_energy": "O 48%, Pd 26%, V 26%"}, {"frequency_cm-1": 365, "symmetry": "Ag", "relative_intensity": null, "raman_active": true, "kinetic_energy": "O 43%, V 34%, Pd 24%"}, {"frequency_cm-1": 387, "symmetry": "Bg", "relative_intensity": null, "raman_active": true, "kinetic_energy": "O 41%, Pd 37%, V 23%"}, {"frequency_cm-1": 394, "symmetry": "Bu (⊥ b)", "relative_intensity": 2, "raman_active": false, "kinetic_energy": "O 39%, Pd 37%, V 24%"}, {"frequency_cm-1": 420, "symmetry": "Bu (⊥ b)", "relative_intensity": 0, "raman_active": false, "kinetic_energy": "O 94%"}, {"frequency_cm-1": 450, "symmetry": "Ag", "relative_intensity": null, "raman_active": true, "kinetic_energy": "O 87%"}, {"frequency_cm-1": 462, "symmetry": "Bg", "relative_intensity": null, "raman_active": true, "kinetic_energy": "O 89%"}, {"frequency_cm-1": 480, "symmetry": "Au (∥ b)", "relative_intensity": 2, "raman_active": false, "kinetic_energy": "O 80%"}, {"frequency_cm-1": 508, "symmetry": "Bu (⊥ b)", "relative_intensity": 0, "raman_active": false, "kinetic_energy": "O 63%, V 36%"}, {"frequency_cm-1": 535, "symmetry": "Ag", "relative_intensity": null, "raman_active": true, "kinetic_energy": "O 63%, V 36%"}, {"frequency_cm-1": 560, "symmetry": "Au (∥ b)", "relative_intensity": 0, "raman_active": false, "kinetic_energy": "V 75%, O 25%"}, {"frequency_cm-1": 580, "symmetry": "Bg", "relative_intensity": null, "raman_active": true, "kinetic_energy": "V 74%, O 26%"}, {"frequency_cm-1": 637, "symmetry": "Bu (⊥ b)", "relative_intensity": 100, "raman_active": false, "kinetic_energy": "O 82%, V 17%", "motion": "stretches V–O"}, {"frequency_cm-1": 638, "symmetry": "Ag", "relative_intensity": null, "raman_active": true, "kinetic_energy": "O 82%, V 18%", "motion": "stretches V–O"}, {"frequency_cm-1": 793, "symmetry": "Bg", "relative_intensity": null, "raman_active": true, "kinetic_energy": "O 71%, V 29%", "motion": "stretches V–O"}, {"frequency_cm-1": 841, "symmetry": "Bu (⊥ b)", "relative_intensity": 62, "raman_active": false, "kinetic_energy": "O 69%, V 31%", "motion": "stretches V–O"}, {"frequency_cm-1": 844, "symmetry": "Ag", "relative_intensity": null, "raman_active": true, "kinetic_energy": "O 70%, V 29%", "motion": "stretches V–O"}, {"frequency_cm-1": 844, "symmetry": "Au (∥ b)", "relative_intensity": 2, "raman_active": false, "kinetic_energy": "O 73%, V 27%", "motion": "stretches V–O"}, {"frequency_cm-1": 859, "symmetry": "Bg", "relative_intensity": null, "raman_active": true, "kinetic_energy": "O 74%, V 26%", "motion": "stretches V–O"}, {"frequency_cm-1": 875, "symmetry": "Au (∥ b)", "relative_intensity": 50, "raman_active": false, "kinetic_energy": "O 80%, V 20%", "motion": "stretches V–O"}, {"frequency_cm-1": 933, "symmetry": "Bg", "relative_intensity": null, "raman_active": true, "kinetic_energy": "O 96%", "motion": "stretches V–O"}, {"frequency_cm-1": 946, "symmetry": "Au (∥ b)", "relative_intensity": 5, "raman_active": false, "kinetic_energy": "O 95%", "motion": "stretches V–O"}, {"frequency_cm-1": 947, "symmetry": "Bu (⊥ b)", "relative_intensity": 2, "raman_active": false, "kinetic_energy": "O 81%, V 19%", "motion": "stretches V–O"}, {"frequency_cm-1": 964, "symmetry": "Ag", "relative_intensity": null, "raman_active": true, "kinetic_energy": "O 84%, V 16%", "motion": "stretches V–O"}]}, "ground_state": {"method": "r²SCAN", "program": "dft", "energy_above_hull_meV_per_atom": 21, "magnetic_order": "none"}, "notes_on_the_results": {"notes": ["The Born charges, as means over directions and each element's atoms, are 1.94 for Pd, 4.83 for V and −1.93 for O. A line's dipole needn't follow from the mean Born charges, since their principal values run from 1.37 to 2.62 for Pd, from 3.25 to 6.14 for V and from −5.89 to −0.24 for O.", "The remaining notes are on the crystal's structure and ground state.", "Learned potentials relaxed some other structures of this formula and put them higher, and DFT didn't calculate them, so one may still be lower.", "In our tests on compounds of Rh, Ir, Pd, Pt or Au with oxygen or a halogen, so narrow a gap in r²SCAN was typically 45 to 65% narrower than HSE06's, which may itself be too wide."]}, "run_times": {"this_property": ["r²SCAN DFPT Γ-point phonons, permittivity and Born charges with their ground state (18 atoms, 180 k-points, further k-points of its own for the field's response): 1.8 min on 16 vCPUs (AMD EPYC)."]}}